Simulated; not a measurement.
{"formula": "Y2NbPt9", "space_group": "P4/mmm", "property": "relaxed structure and formation energy", "method": {"name": "r²SCAN", "program": "our DFT code", "known_error": "On alloys and other crystals with few anions or none in our tests, it missed measured formation enthalpies by 0.05 eV per atom and volumes by 1.5% on average. Its competing phases and elements may have used any of our builds. Put on one zero, their energies agreed within 0.13 meV per atom in nine of ten, but about one magnetic run in fifty ended in another state."}, "notes": ["A learned potential took the relaxation's first steps, and DFT finished it. No distortion of lower symmetry was looked for, except any that an order of spins or orbitals brings, so the crystal may be unstable against one.", "The values with spin–orbit coupling rest on a further run, with no atom moved. All the others leave it out. In our tests on six compounds, our DFT code and VASP differed by 0.01 eV per atom on average in the coupling's effect on the formation energy.", "The hull is built from a list of measured and predicted phases of these elements, in the same method. Most of those were relaxed by a learned potential and then loosely by DFT, which in a few left the potential's cell as it was.", "In our tests the cohesive energies of 22 transition metals missed by 0.4 eV per atom on average, and a compound carries its elements' errors in proportion.", "The states at the Fermi level are averaged over about 0.1 eV.", "A label such as Pt1 counts that element's sites, in the structure's order.", "The formation energy is relative to hcp Y (ferromagnetic in r²SCAN, unlike the real metal; the moments lower that metal by about 40 meV per Y atom), bcc Nb and fcc Pt.", "Our list of phases has no other structure of this formula, so none was compared."], "values": {"formation_energy_eV_per_atom": -0.96, "energy_above_hull_meV_per_atom": 0, "cohesive_energy_eV_per_atom": 6.44, "band_gap_eV": 0.0, "states_at_fermi_level_per_eV_per_atom": 0.31, "unenhanced_sommerfeld_coefficient_mJ_per_K2_per_mol_of_atoms": 0.72, "density_g_per_cm3": 16.82, "volume_Å3_per_atom": 16.67, "magnetic_order": "none", "formation_energy_with_spin_orbit_eV_per_atom": -0.923, "band_gap_with_spin_orbit_eV": 0.0, "states_at_fermi_level_with_spin_orbit_per_eV_per_atom": 0.31, "dimensions_of_bonding": 3, "is_polar": false, "nearest_neighbours_Å": {"Nb–Pt": 2.76, "Pt–Pt": 2.76, "Y–Pt": 2.87}, "neighbours": {"Y": "12 Pt (8 at 2.87 and 4 at 2.97 Å) [cuboctahedron]", "Nb": "12 Pt (8 at 2.76 and 4 at 2.87 Å) [cuboctahedron]", "Pt1": "8 Pt at 2.76 Å and 4 Nb at 2.87 Å [cuboctahedron]", "Pt2": "8 Pt (4 at 2.87 and 4 at 2.92 Å) and 4 Y at 2.87 Å [cuboctahedron]", "Pt3": "4 Y at 2.87 Å and 8 Pt at 2.92 Å [cuboctahedron]", "Pt4": "2 Nb at 2.76 Å, 8 Pt (2 at 2.76, 4 at 2.87 and 2 at 2.92 Å) and 2 Y at 2.97 Å [cuboctahedron]"}, "lowest_mixture_of_other_formulas": [{"formula": "YPt3", "space_group": "Pm-3m", "share_of_atoms": 0.667, "formation_energy_eV_per_atom": -1.057, "structure_is_from": "the Materials Project"}, {"formula": "NbPt3", "space_group": "Pmmn", "share_of_atoms": 0.333, "formation_energy_eV_per_atom": -0.724, "structure_is_from": "the Materials Project"}], "energy_above_that_mixture_meV_per_atom": -14}, "structure": {"cell": {"a": 4.054, "c": 12.176}, "sites": [["Y", "2g", 0, 0, 0.3329], ["Nb", "1a", 0, 0, 0], ["Pt", "1c", 0.5, 0.5, 0], ["Pt", "2e", 0, 0.5, 0.5], ["Pt", "2h", 0.5, 0.5, 0.3274], ["Pt", "4i", 0, 0.5, 0.1543]], "relaxed_in": "r²SCAN", "before_relaxation": {"source": "a calculated one from the Alexandria database", "space_group": "P4/mmm", "cell": {"a": 4.089, "c": 12.247}, "sites": [["Y", "2g", 0, 0, 0.3332], ["Nb", "1a", 0, 0, 0], ["Pt", "1c", 0.5, 0.5, 0], ["Pt", "2e", 0, 0.5, 0.5], ["Pt", "2h", 0.5, 0.5, 0.3274], ["Pt", "4i", 0, 0.5, 0.1547]]}}, "notes_on_the_results": {"notes": ["No lower state came from starting with parallel or opposed spins."]}, "run_times": {"relaxation_and_ground_state": ["The learned potential PET-MAD, first guess at the structure, which DFT may not use (12 atoms): 13 s on 4 vCPUs (AMD EPYC).", "Our DFT code, r²SCAN single point, 6 runs (12 atoms): from 12 s (144 k-points, light settings) to 27 s (432 k-points) on 4 vCPUs (AMD EPYC), summing to 2.0 min.", "Our DFT code, r²SCAN single point, 3 runs (24 atoms, 72 k-points, spin-polarised, light settings): 15 to 23 s each on 16 vCPUs (AMD EPYC), summing to 54 s.", "Our DFT code, r²SCAN relaxation, 2 runs (12 atoms): 14 s (243 k-points, 5 steps) and 15 s (432 k-points, 4 steps) on 16 vCPUs (AMD EPYC).", "Our DFT code, r²SCAN single point with band energies (12 atoms, 256 k-points, bands at 130 k-points): 15 s on 16 vCPUs (AMD EPYC).", "Our DFT code, r²SCAN single point with density of states (12 atoms, 147 k-points, 1,176-point k-mesh for the density of states): 11 s on 16 vCPUs (AMD EPYC).", "Our DFT code, r²SCAN+SOC single point with density of states (12 atoms, 147 k-points, 1,176-point k-mesh for the density of states): 34 s on 16 vCPUs (AMD EPYC).", "Together these used 47 vCPU-minutes."]}}